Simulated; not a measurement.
{"formula": "La12Co6Al", "space_group": "Im-3", "property": "magnetic moments under pressure", "method": {"name": "r²SCAN, from cells of slightly less and more volume with the shape and atoms relaxed, at 0 K", "program": "dft", "known_error": "In our tests of r²SCAN on three strongly magnetic metals, the net moment's fall with pressure was within 12% of the measured one in two of them, but three times too small in YFe₂, and in 29 crystals whose d ln m/d ln V was 1 or more, another meta-GGA found no magnetic order in half, and typically differed by a factor of two in the rest."}, "notes": ["The remaining notes are on the crystal's structure and ground state.", "r²SCAN puts the magnetic metals Cr, Fe and Co too low in energy beside many of their compounds, so one that has been made can seem unstable, most of all where that element is among its competing phases.", "r²SCAN can give a metal moments that are too large, or that the real one lacks, and can choose the wrong order."], "caution": "Some of these results are doubtful; see the notes after them.", "structure": {"cell": {"a": 10.159}, "sites": [["La", "24g", 0, 0.1904, 0.3084], ["Co", "12e", 0.1113, 0, 0.5], ["Al", "2a", 0, 0, 0]], "relaxed_in": "r²SCAN", "starting_structure": "a calculated one from the Alexandria database"}, "values": {"log_moment_slope_with_log_volume": 3.22, "hydrostatic_bulk_modulus_GPa": 36.6}, "ground_state": {"method": "r²SCAN", "program": "dft", "energy_above_hull_meV_per_atom": 71, "magnetic_order": "ferrimagnetic", "kind_of_order_is_decided_in_this_method": false}, "notes_on_the_results": {"notes": ["With 2% less and more volume (steps of 0.02 in ln V), and the shape and atoms relaxed, in the same magnetic order, the pressure changes by +0.76 and −0.70 GPa, which is a bulk modulus of 36.6 GPa.", "The integral of the spin density's size, which is 0.49 μB per atom, changes by −6.44% when squeezed and by +6.44% when stretched, so d ln m/d ln V is 3.22. The net moment changes by −0.019 and +0.011 μB per formula unit.", "Its elastic constants didn't settle whether the structure is mechanically stable, and these results are for it with its symmetry kept.", "The remaining notes are on the crystal's structure and ground state.", "The magnetic order is undecided, since the lowest states are too close to rank with confidence.", "A non-collinear magnetic order, of which none was calculated, is likely to be lower."]}, "run_times": {"this_property": ["r²SCAN relaxation in a fixed cell, 6 runs (19 atoms, 6×6×6 k-mesh, spin-polarised): from 2.0 min (4 steps) to 5.0 min (5 steps) on 16 vCPUs, summing to 16 min."]}}